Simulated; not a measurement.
{"formula": "BaGa4O7", "space_group": "P6_3/m", "property": "relaxed structure and formation energy", "method": {"name": "r²SCAN", "program": "dft", "known_error": "On oxides and halides in our tests, it missed measured formation enthalpies by 0.07 eV per atom and volumes by 1% on average. Its competing phases and elements may have used one too. Put on one zero, their energies agreed within 0.13 meV per atom in nine of ten, but about one magnetic run in fifty ended in another state."}, "notes": ["A learned potential took the relaxation's first steps, and DFT finished it. No distortion of lower symmetry was looked for, except any that an order of spins or orbitals brings, so the crystal may be unstable against one.", "The hull is built from a list of measured and predicted phases of these elements, in the same method. Most of those were relaxed by a learned potential and then loosely by DFT, which in a few left the potential's cell as it was.", "A label such as Ga1 counts that element's sites, in the structure's order.", "The formation energy is relative to bcc Ba, α-Ga and O₂ molecules.", "The gap in r²SCAN is typically 20 to 30% too narrow, by our tests."], "caution": "Some of these results are doubtful; see the notes after them.", "values": {"formation_energy_eV_per_atom": -2.316, "energy_above_hull_meV_per_atom": 0, "cohesive_energy_eV_per_atom": 5.09, "band_gap_eV": 3.82, "gap_is_direct": false, "least_direct_gap_eV": 3.86, "density_g_per_cm3": 5.73, "volume_Å3_per_atom": 12.77, "magnetic_order": "none", "dimensions_of_bonding": 3, "is_polar": false, "nearest_neighbours_Å": {"Ga–O": 1.85, "Ba–O": 2.83}, "neighbours": {"Ba": "9 O (6 at 2.83 and 3 at 2.93 Å)", "Ga1": "4 O at 1.85 Å [GaO₄ tetrahedron, angles 105 to 114°]", "Ga2": "6 O (3 at 1.96 and 3 at 2.02 Å) [GaO₆ octahedron, angles 85 to 96°]", "O1": "2 Ga at 1.85 Å (180° apart) and 3 Ba at 2.93 Å", "O2": "3 Ga (1 at 1.85, 1 at 1.96 and 1 at 2.02 Å) and 1 Ba at 2.83 Å"}, "shortest_distances_of_other_pairs_Å": {"Ga–Ga": 2.94, "Ba–Ga": 3.47}, "lowest_mixture_of_other_formulas": [{"formula": "Ba2Ga6O11", "space_group": "Pnnm", "share_of_atoms": 0.704, "formation_energy_eV_per_atom": -2.368, "structure_is_from": "the Materials Project"}, {"formula": "BaGa12O19", "space_group": "P6_3mc", "share_of_atoms": 0.296, "formation_energy_eV_per_atom": -2.173, "structure_is_from": "the Materials Project"}], "energy_above_that_mixture_meV_per_atom": -6}, "structure": {"cell": {"a": 5.08, "c": 13.707}, "sites": [["Ba", "2c", "1/3", "2/3", 0.25], ["Ga", "4e", 0, 0, 0.115], ["Ga", "4f", "1/3", "2/3", 0.5067], ["O", "2a", 0, 0, 0.25], ["O", "12i", 0.0076, 0.3557, 0.081]], "relaxed_in": "r²SCAN", "before_relaxation": {"source": "a guess, made by putting other elements into another crystal's structure, and relaxing or resizing it with learned potentials", "space_group": "P6_3/m", "cell": {"a": 5.082, "c": 13.714}, "sites": [["Ba", "2c", "1/3", "2/3", 0.25], ["Ga", "4e", 0, 0, 0.1151], ["Ga", "4f", "1/3", "2/3", 0.5071], ["O", "2a", 0, 0, 0.25], ["O", "12i", 0.0084, 0.3562, 0.081]]}}, "notes_on_the_results": {"notes": ["Through its 9 O, Ba shares faces with 2 Ga, edges with 6 Ga, and corners with 6 Ba and 6 Ga. Through its 4 O, Ga1 shares edges with 3 Ba, and corners with 7 Ga (Ga–O–Ga 119 to 180°). Through its 6 O, Ga2 shares a face with 1 Ba, edges with 3 Ga, and corners with 3 Ba and 6 Ga (Ga–O–Ga 119 to 122°).", "Learned potentials relaxed some other structures of this formula and put them higher, and DFT didn't calculate them, so one may still be lower. The nearest is in space group C2/c, and is estimated to lie about 25 meV per atom higher.", "The relaxed crystal is itself among the listed phases, one built by analogy with a form of BaFe₄O₇.", "No moments survive from a start with parallel spins.", "The band gap is indirect, from a point near k = (0.1, 0.1, 0) to Γ. At their nearest, the two edges' k-points lie 0.26 Å⁻¹ apart. The least direct gap lies at Γ. Here k is in the reciprocal axes of the conventional cell."]}, "run_times": {"relaxation_and_ground_state": ["The learned potential PET-MAD, first guess at the structure, which DFT may not use (24 atoms): 10 s on 4 vCPUs (Intel Xeon).", "r²SCAN single point (24 atoms, 50 k-points, spin-polarised): 16 s on 4 vCPUs (Intel Xeon).", "r²SCAN single point (24 atoms, 192 k-points): 8 s on 16 vCPUs (AMD EPYC).", "r²SCAN relaxation (24 atoms, 50 k-points, 4 steps): 8 s on 16 vCPUs (AMD EPYC).", "r²SCAN single point with band energies (24 atoms, 50 k-points, bands at 48 k-points): 8 s on 16 vCPUs (AMD EPYC).", "r²SCAN single point with band energies (24 atoms, 50 k-points, bands at 17 k-points): 13 s on 4 vCPUs (AMD EPYC).", "Together these used 9.0 vCPU-minutes."]}}